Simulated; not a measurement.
{"material": "amorphous Hf₂La₂O₇ on InGaP₂", "family": "amorphous insulators on silicon, germanium and other cubic channels", "design": {"channel": "InGaP2", "host": "La", "guest": "Hf", "share": 0.5, "nitrogen": 0}, "what": "one periodic stack of amorphous Hf₂La₂O₇ and InGaP₂(001), with two interfaces", "formula": "Ga24Hf22In24La22O89P40", "method": "A stack is periodic, with two abrupt interfaces on InGaP₂(001), and has no native oxide, interlayer, hydrogen or fixed charge. Both of the channel's faces end in Ga and In. The insulator has just enough extra anions to take the electrons of the faces' cut bonds. The channel is an unstrained, ordered cell of eight atoms, and not a random alloy. The insulator was melted and quenched between the faces by the learned potential PET-MAD, with every mass set to 25 u, under restraints that keep the channel whole, its back bonds free of anions, the anions apart and the film unpolarised. Then r²SCAN relaxed it for up to about eight steps at one k-point, with the channel's inner planes held, and lined up the two sides by the potentials at their atoms. The insulator's edges are medians over 6 cells of the glass alone, which PET-MAD quenched and r²SCAN relaxed. They are from PBE0 with 1/ε∞ of exact exchange, in one snapshot of PET-MAD's zero-point and 300 K vibrations. The channel's edges are HSE06's at r²SCAN's lattice, with the valence edge raised as spin–orbit coupling raises r²SCAN's. The code is our DFT code, but for the channel's lattice and spin–orbit shift and the glass's ε∞, which are VASP's.", "check_against_measurements": {"summary": "This method failed its check, against internal photoemission from one group on 12 channels and photoemission from seven groups on silicon. Between channels, a change in the insulator's conduction edge over the channel's valence edge was 0.68 eV off (root mean square), where 0.5 was allowed and predicting no change gives 0.70. A change of insulator was 0.69 eV off for electrons, against 0.64, and 0.87 for holes, against 0.92. Without silica, both were about twice as far off as predicting no change. Against internal photoemission, the conduction edges of insulators other than silica lay 0.5 eV too low on silicon, on average, and 0.5 eV too high on germanium. Barriers for holes were 0.7 eV too high on average, and Al₂O₃'s and HfO₂'s on silicon 0.9 to 2.3 eV too high. Nine of the alloy channels weren't compared, SiGe among them. The channel's gap, which the barrier for electrons subtracts, is unchecked, as are the density, the permittivity and the bonds.", "properties": {}}, "caveats": ["The potential feels no long-range field, and it sets where the ions near the interface end up, and so the interface's dipole. Melting eight pairs again in r²SCAN moved their mean barriers by up to 0.7 eV, and the standard errors leave that out.", "A stack has a gap if r²SCAN gives it over 0.3 eV at its one k-point. The others are averaged in, and the mean is unsound if they are the majority.", "By our own rule, a cell is partly crystallised if its cations' strongest Bragg peak is over half a perfect crystal's. Glassy ones have 0.15 to 0.4 of it, and some lie between.", "The hybrid's gaps of these glasses can miss those of real films by about 2 eV either way. Silica's is 9.9 eV against a measured 8.9 (Afanas'ev and Stesmans, 2000)."], "this_stack": {"electron_barrier_ev": 1.813, "hole_barrier_ev": 2.213, "r2scan_gap_at_one_k_point_ev": 1.838}, "mean_of_all_stacks": {"electron_barrier_ev": 1.782, "hole_barrier_ev": 2.241, "percent_with_a_gap": 100.0}, "partly_crystallised": false, "strongest_bragg_peak_of_the_cations": 0.297, "mean_atom_of_the_channel_faces": {"bonds_to_insulator_anions": 2.125, "bonds_to_insulator_cations": 0.0, "bonds_along_the_face": 0.0, "share_with_under_four_bonds": 0.062}, "largest_force_left_ev_angstrom": 0.079, "quench_ps": 13.8, "structure_from_learned_potential": {"lattice_angstrom": [[11.355, 0.0, 0.0], [0.0, 11.355, 0.0], [0.0, 0.0, 32.27]], "sites_fractional": [["Ga", 0.9694, 0.9654, 0.4458], ["In", 0.2719, 0.2522, 0.4395], ["Ga", 0.0386, 0.5121, 0.4351], ["In", 0.2585, 0.7536, 0.447], ["Ga", 0.5014, 0.9822, 0.4398], ["In", 0.7058, 0.2213, 0.4417], ["Ga", 0.4573, 0.5017, 0.4455], ["In", 0.7695, 0.7336, 0.436], ["P", 0.1229, 0.3594, 0.3957], ["P", 0.3939, 0.1171, 0.3953], ["P", 0.1101, 0.8697, 0.4009], ["P", 0.3771, 0.6311, 0.3948], ["P", 0.6005, 0.3796, 0.4008], ["P", 0.8776, 0.1207, 0.4036], ["P", 0.6199, 0.8589, 0.397], ["P", 0.9016, 0.6153, 0.3924], ["Ga", 0.996, 0.2436, 0.3535], ["In", 0.2453, 0.9967, 0.354], ["Ga", 0.0044, 0.7525, 0.3513], ["In", 0.2489, 0.4984, 0.3516], ["Ga", 0.4992, 0.251, 0.3519], ["In", 0.749, 0.997, 0.3535], ["Ga", 0.4989, 0.7466, 0.3515], ["In", 0.7456, 0.4935, 0.3535], ["P", 0.1144, 0.125, 0.3079], ["P", 0.3856, 0.375, 0.3079], ["P", 0.1144, 0.625, 0.3079], ["P", 0.3856, 0.875, 0.3079], ["P", 0.6144, 0.125, 0.3079], ["P", 0.8856, 0.375, 0.3079], ["P", 0.6144, 0.625, 0.3079], ["P", 0.8856, 0.875, 0.3079], ["Ga", 0.0, 0.0, 0.2639], ["In", 0.25, 0.25, 0.2639], ["Ga", 0.0, 0.5, 0.2639], ["In", 0.25, 0.75, 0.2639], ["Ga", 0.5, 0.0, 0.2639], ["In", 0.75, 0.25, 0.2639], ["Ga", 0.5, 0.5, 0.2639], ["In", 0.75, 0.75, 0.2639], ["P", 0.1144, 0.375, 0.2199], ["P", 0.3856, 0.125, 0.2199], ["P", 0.1144, 0.875, 0.2199], ["P", 0.3856, 0.625, 0.2199], ["P", 0.6144, 0.375, 0.2199], ["P", 0.8856, 0.125, 0.2199], ["P", 0.6144, 0.875, 0.2199], ["P", 0.8856, 0.625, 0.2199], ["Ga", 0.0, 0.25, 0.1759], ["In", 0.25, 0.0, 0.1759], ["Ga", 0.0, 0.75, 0.1759], ["In", 0.25, 0.5, 0.1759], ["Ga", 0.5, 0.25, 0.1759], ["In", 0.75, 0.0, 0.1759], ["Ga", 0.5, 0.75, 0.1759], ["In", 0.75, 0.5, 0.1759], ["P", 0.1144, 0.125, 0.1319], ["P", 0.3856, 0.375, 0.1319], ["P", 0.1144, 0.625, 0.1319], ["P", 0.3856, 0.875, 0.1319], ["P", 0.6144, 0.125, 0.1319], ["P", 0.8856, 0.375, 0.1319], ["P", 0.6144, 0.625, 0.1319], ["P", 0.8856, 0.875, 0.1319], ["Ga", 0.0066, 0.9946, 0.0875], ["In", 0.2511, 0.2522, 0.0873], ["Ga", 0.9972, 0.5052, 0.088], ["In", 0.2503, 0.7539, 0.0857], ["Ga", 0.4958, 0.0029, 0.0894], ["In", 0.7499, 0.2518, 0.0881], ["Ga", 0.5061, 0.4967, 0.0852], ["In", 0.7579, 0.7395, 0.0869], ["P", 0.1188, 0.3887, 0.0451], ["P", 0.3855, 0.1255, 0.043], ["P", 0.1224, 0.8868, 0.0393], ["P", 0.3926, 0.6303, 0.0413], ["P", 0.6309, 0.3765, 0.0396], ["P", 0.8981, 0.1283, 0.0442], ["P", 0.6113, 0.871, 0.0481], ["P", 0.8918, 0.621, 0.0386], ["Ga", 0.0066, 0.2701, 0.0018], ["In", 0.2465, 0.0297, 0.9909], ["Ga", 0.0216, 0.745, 0.9966], ["In", 0.2387, 0.5254, 0.9997], ["Ga", 0.5259, 0.226, 0.0036], ["In", 0.7404, 0.0097, 0.0128], ["Ga", 0.4769, 0.7857, 0.0004], ["In", 0.7851, 0.4825, 0.9863], ["O", 0.4859, 0.1281, 0.7697], ["O", 0.1123, 0.1762, 0.9741], ["O", 0.5474, 0.0699, 0.8747], ["O", 0.151, 0.4272, 0.7529], ["O", 0.8668, 0.0891, 0.6197], ["O", 0.1634, 0.5851, 0.4599], ["O", 0.4617, 0.662, 0.7509], ["Hf", 0.9957, 0.6342, 0.5932], ["La", 0.4055, 0.9179, 0.9083], ["O", 0.3782, 0.5983, 0.5745], ["Hf", 0.1283, 0.4589, 0.8175], ["O", 0.408, 0.3688, 0.8712], ["Hf", 0.0209, 0.1656, 0.6494], ["O", 0.3794, 0.1733, 0.5829], ["O", 0.8936, 0.1009, 0.7051], ["O", 0.7243, 0.3109, 0.4988], ["Hf", 0.6929, 0.7959, 0.8196], ["O", 0.8512, 0.7392, 0.6044], ["O", 0.2986, 0.7702, 0.8798], ["La", 0.3217, 0.7723, 0.8092], ["La", 0.4358, 0.7706, 0.5326], ["Hf", 0.4761, 0.6097, 0.6237], ["La", 0.7838, 0.7765, 0.5373], ["La", 0.7807, 0.1177, 0.5486], ["O", 0.9631, 0.6067, 0.7523], ["O", 0.7331, 0.7571, 0.8788], ["O", 0.6894, 0.9759, 0.8073], ["La", 0.2364, 0.267, 0.901], ["O", 0.0561, 0.9991, 0.4938], ["O", 0.3362, 0.6256, 0.6655], ["O", 0.3831, 0.3726, 0.4729], ["O", 0.1633, 0.3233, 0.5324], ["O", 0.6738, 0.0549, 0.7267], ["O", 0.955, 0.8722, 0.7386], ["Hf", 0.8209, 0.4942, 0.772], ["La", 0.4646, 0.2049, 0.5206], ["Hf", 0.6023, 0.8716, 0.619], ["La", 0.9387, 0.7414, 0.8916], ["Hf", 0.8205, 0.9774, 0.7597], ["O", 0.4433, 0.902, 0.757], ["O", 0.3391, 0.9878, 0.836], ["O", 0.0799, 0.791, 0.6], ["O", 0.4406, 0.6034, 0.4895], ["O", 0.1199, 0.2183, 0.6955], ["O", 0.1275, 0.6462, 0.9661], ["Hf", 0.6289, 0.6868, 0.7305], ["La", 0.2507, 0.5145, 0.5218], ["O", 0.56, 0.4635, 0.6341], ["Hf", 0.4847, 0.0256, 0.7136], ["O", 0.6708, 0.9344, 0.567], ["O", 0.0245, 0.9227, 0.8808], ["O", 0.9048, 0.3477, 0.9655], ["O", 0.8099, 0.1408, 0.9113], ["La", 0.1368, 0.9532, 0.7218], ["La", 0.2393, 0.5944, 0.8994], ["Hf", 0.3712, 0.7528, 0.7055], ["O", 0.8483, 0.368, 0.7293], ["O", 0.208, 0.7353, 0.7295], ["O", 0.343, 0.9231, 0.6855], ["O", 0.6929, 0.3931, 0.7974], ["O", 0.3646, 0.8838, 0.9794], ["O", 0.6201, 0.2113, 0.5726], ["O", 0.9599, 0.2165, 0.5379], ["O", 0.8744, 0.8162, 0.8163], ["La", 0.9853, 0.0398, 0.9338], ["O", 0.5216, 0.8287, 0.8343], ["Hf", 0.5061, 0.0058, 0.8152], ["O", 0.6079, 0.5151, 0.9604], ["O", 0.8819, 0.4731, 0.5655], ["O", 0.7144, 0.8213, 0.751], ["La", 0.6333, 0.2735, 0.7463], ["O", 0.0443, 0.1901, 0.886], ["Hf", 0.8137, 0.4604, 0.5078], ["O", 0.4666, 0.3746, 0.7583], ["La", 0.2969, 0.2617, 0.7515], ["La", 0.1188, 0.5626, 0.7012], ["Hf", 0.747, 0.0834, 0.6686], ["O", 0.6329, 0.1143, 0.9773], ["O", 0.9227, 0.0853, 0.792], ["O", 0.1162, 0.5071, 0.5809], ["O", 0.1189, 0.192, 0.5981], ["O", 0.1717, 0.1, 0.7656], ["O", 0.853, 0.8693, 0.4701], ["La", 0.4961, 0.4889, 0.8156], ["La", 0.9971, 0.2431, 0.7564], ["O", 0.7661, 0.9071, 0.6519], ["La", 0.1262, 0.0421, 0.8341], ["O", 0.1408, 0.8657, 0.7938], ["O", 0.5907, 0.0927, 0.4728], ["O", 0.9736, 0.5688, 0.6524], ["O", 0.9501, 0.4418, 0.4754], ["Hf", 0.0297, 0.35, 0.5746], ["O", 0.5944, 0.7092, 0.5904], ["O", 0.6886, 0.254, 0.67], ["O", 0.1086, 0.4363, 0.8825], ["O", 0.433, 0.881, 0.5984], ["O", 0.5327, 0.5699, 0.8848], ["O", 0.5675, 0.0286, 0.654], ["O", 0.9807, 0.7034, 0.5332], ["O", 0.2555, 0.055, 0.9253], ["O", 0.2841, 0.5566, 0.8246], ["Hf", 0.9271, 0.9018, 0.6201], ["O", 0.9236, 0.9338, 0.5601], ["O", 0.8162, 0.5861, 0.9303], ["O", 0.6819, 0.6292, 0.7929], ["O", 0.186, 0.9883, 0.5595], ["O", 0.9489, 0.3221, 0.6316], ["O", 0.0602, 0.646, 0.8342], ["O", 0.9466, 0.4127, 0.8103], ["Hf", 0.6485, 0.6515, 0.9208], ["O", 0.9406, 0.8356, 0.9583], ["La", 0.9007, 0.3312, 0.8892], ["Hf", 0.0068, 0.751, 0.7856], ["Hf", 0.6389, 0.1667, 0.9153], ["La", 0.5096, 0.2589, 0.6304], ["O", 0.7226, 0.5493, 0.7157], ["O", 0.5452, 0.7458, 0.6747], ["Hf", 0.5011, 0.4154, 0.9214], ["La", 0.2941, 0.0181, 0.618], ["O", 0.1924, 0.2924, 0.8207], ["O", 0.2714, 0.1485, 0.4928], ["O", 0.743, 0.6146, 0.4893], ["O", 0.658, 0.3327, 0.8998], ["O", 0.4821, 0.2525, 0.9484], ["O", 0.5578, 0.7732, 0.9507], ["O", 0.4092, 0.8803, 0.4698], ["Hf", 0.1313, 0.1392, 0.5307], ["Hf", 0.0863, 0.8525, 0.5365], ["O", 0.3283, 0.4574, 0.9464], ["La", 0.7975, 0.4451, 0.6577], ["O", 0.2284, 0.7636, 0.5139], ["O", 0.0676, 0.9865, 0.6503], ["O", 0.4055, 0.17, 0.6924]]}, "structure_after_r2scan": {"lattice_angstrom": [[11.355, 0.0, 0.0], [0.0, 11.355, 0.0], [0.0, 0.0, 32.27]], "sites_fractional": [["Ga", 0.9648, 0.9661, 0.4454], ["In", 0.2683, 0.2536, 0.4395], ["Ga", 0.0356, 0.5137, 0.4351], ["In", 0.2573, 0.7539, 0.4477], ["Ga", 0.4988, 0.984, 0.4399], ["In", 0.7008, 0.2226, 0.4415], ["Ga", 0.4512, 0.5043, 0.4457], ["In", 0.7672, 0.7336, 0.4358], ["P", 0.1193, 0.3601, 0.3957], ["P", 0.392, 0.1189, 0.3951], ["P", 0.1081, 0.87, 0.4011], ["P", 0.3754, 0.6338, 0.3943], ["P", 0.597, 0.3807, 0.4005], ["P", 0.8749, 0.1231, 0.4037], ["P", 0.6175, 0.8593, 0.397], ["P", 0.9003, 0.617, 0.392], ["Ga", 0.9947, 0.2432, 0.3534], ["In", 0.2443, 0.9961, 0.3544], ["Ga", 0.0048, 0.7532, 0.3513], ["In", 0.2481, 0.4979, 0.3521], ["Ga", 0.4986, 0.2508, 0.3519], ["In", 0.7487, 0.9968, 0.354], ["Ga", 0.4985, 0.7465, 0.3513], ["In", 0.7448, 0.493, 0.3538], ["P", 0.1144, 0.125, 0.3079], ["P", 0.3856, 0.375, 0.3079], ["P", 0.1144, 0.625, 0.3079], ["P", 0.3856, 0.875, 0.3079], ["P", 0.6144, 0.125, 0.3079], ["P", 0.8856, 0.375, 0.3079], ["P", 0.6144, 0.625, 0.3079], ["P", 0.8856, 0.875, 0.3079], ["Ga", 0.0, 0.0, 0.2639], ["In", 0.25, 0.25, 0.2639], ["Ga", 0.0, 0.5, 0.2639], ["In", 0.25, 0.75, 0.2639], ["Ga", 0.5, 0.0, 0.2639], ["In", 0.75, 0.25, 0.2639], ["Ga", 0.5, 0.5, 0.2639], ["In", 0.75, 0.75, 0.2639], ["P", 0.1144, 0.375, 0.2199], ["P", 0.3856, 0.125, 0.2199], ["P", 0.1144, 0.875, 0.2199], ["P", 0.3856, 0.625, 0.2199], ["P", 0.6144, 0.375, 0.2199], ["P", 0.8856, 0.125, 0.2199], ["P", 0.6144, 0.875, 0.2199], ["P", 0.8856, 0.625, 0.2199], ["Ga", 0.0, 0.25, 0.1759], ["In", 0.25, 0.0, 0.1759], ["Ga", 0.0, 0.75, 0.1759], ["In", 0.25, 0.5, 0.1759], ["Ga", 0.5, 0.25, 0.1759], ["In", 0.75, 0.0, 0.1759], ["Ga", 0.5, 0.75, 0.1759], ["In", 0.75, 0.5, 0.1759], ["P", 0.1144, 0.125, 0.1319], ["P", 0.3856, 0.375, 0.1319], ["P", 0.1144, 0.625, 0.1319], ["P", 0.3856, 0.875, 0.1319], ["P", 0.6144, 0.125, 0.1319], ["P", 0.8856, 0.375, 0.1319], ["P", 0.6144, 0.625, 0.1319], ["P", 0.8856, 0.875, 0.1319], ["Ga", 0.0041, 0.9965, 0.0874], ["In", 0.2497, 0.2533, 0.0875], ["Ga", 0.9954, 0.5067, 0.0877], ["In", 0.2483, 0.7556, 0.0854], ["Ga", 0.495, 0.0036, 0.0894], ["In", 0.7472, 0.2537, 0.0881], ["Ga", 0.5046, 0.498, 0.0852], ["In", 0.756, 0.7415, 0.0868], ["P", 0.1174, 0.3899, 0.045], ["P", 0.3838, 0.1265, 0.0433], ["P", 0.1204, 0.8895, 0.0396], ["P", 0.3904, 0.6319, 0.041], ["P", 0.6287, 0.379, 0.0395], ["P", 0.8937, 0.1304, 0.0447], ["P", 0.6078, 0.8715, 0.0478], ["P", 0.8885, 0.6223, 0.0385], ["Ga", 0.0018, 0.272, 0.0022], ["In", 0.2426, 0.0351, 0.9905], ["Ga", 0.0162, 0.7495, 0.9971], ["In", 0.2339, 0.5288, 0.9993], ["Ga", 0.5242, 0.2279, 0.004], ["In", 0.7371, 0.0107, 0.0127], ["Ga", 0.4705, 0.7908, 0.0001], ["In", 0.7797, 0.4854, 0.9854], ["O", 0.4755, 0.1315, 0.7695], ["O", 0.1058, 0.1753, 0.9748], ["O", 0.5425, 0.0768, 0.8745], ["O", 0.1413, 0.4304, 0.7531], ["O", 0.8564, 0.0921, 0.6194], ["O", 0.1614, 0.5862, 0.459], ["O", 0.4541, 0.6669, 0.7514], ["Hf", 0.9854, 0.6364, 0.5926], ["La", 0.4014, 0.9232, 0.908], ["O", 0.3704, 0.5986, 0.5753], ["Hf", 0.1207, 0.4635, 0.8181], ["O", 0.4077, 0.369, 0.871], ["Hf", 0.0102, 0.168, 0.6493], ["O", 0.3706, 0.1793, 0.5827], ["O", 0.8812, 0.1034, 0.7055], ["O", 0.7226, 0.3117, 0.4981], ["Hf", 0.6875, 0.802, 0.8198], ["O", 0.8401, 0.7412, 0.6036], ["O", 0.2955, 0.7746, 0.8805], ["La", 0.3153, 0.7773, 0.8093], ["La", 0.4261, 0.7729, 0.5337], ["Hf", 0.4683, 0.6137, 0.6244], ["La", 0.775, 0.7799, 0.5367], ["La", 0.7724, 0.1215, 0.5476], ["O", 0.9557, 0.6114, 0.7535], ["O", 0.7232, 0.7634, 0.8795], ["O", 0.6833, 0.981, 0.8068], ["La", 0.2324, 0.2723, 0.9004], ["O", 0.049, 0.0011, 0.4936], ["O", 0.3291, 0.6305, 0.6661], ["O", 0.378, 0.3746, 0.4725], ["O", 0.1569, 0.325, 0.5328], ["O", 0.6623, 0.0604, 0.7258], ["O", 0.9476, 0.8759, 0.7401], ["Hf", 0.8122, 0.4997, 0.7717], ["La", 0.4569, 0.2072, 0.5203], ["Hf", 0.5926, 0.8754, 0.6188], ["La", 0.9293, 0.7463, 0.892], ["Hf", 0.8127, 0.9846, 0.7581], ["O", 0.4365, 0.9032, 0.7551], ["O", 0.3345, 0.9922, 0.8361], ["O", 0.0688, 0.7939, 0.5996], ["O", 0.4286, 0.6066, 0.4892], ["O", 0.1098, 0.2163, 0.6956], ["O", 0.1217, 0.6504, 0.9668], ["Hf", 0.6216, 0.6936, 0.7311], ["La", 0.243, 0.5153, 0.5219], ["O", 0.5567, 0.4695, 0.6342], ["Hf", 0.4751, 0.0314, 0.7134], ["O", 0.6623, 0.937, 0.5666], ["O", 0.0201, 0.926, 0.8822], ["O", 0.9024, 0.3512, 0.9657], ["O", 0.8024, 0.1453, 0.9118], ["La", 0.1278, 0.9591, 0.7223], ["La", 0.2282, 0.6013, 0.8999], ["Hf", 0.3641, 0.759, 0.706], ["O", 0.8386, 0.3735, 0.7291], ["O", 0.2009, 0.7417, 0.7299], ["O", 0.3317, 0.929, 0.6853], ["O", 0.6833, 0.3982, 0.7967], ["O", 0.3563, 0.8862, 0.9791], ["O", 0.6106, 0.2157, 0.5716], ["O", 0.9532, 0.22, 0.5374], ["O", 0.8687, 0.8143, 0.8189], ["La", 0.9769, 0.0453, 0.934], ["O", 0.5155, 0.8353, 0.834], ["Hf", 0.5015, 0.012, 0.8157], ["O", 0.6007, 0.5206, 0.9612], ["O", 0.8736, 0.4768, 0.5655], ["O", 0.7098, 0.827, 0.7511], ["La", 0.623, 0.2801, 0.7452], ["O", 0.0382, 0.1936, 0.8861], ["Hf", 0.8077, 0.463, 0.5074], ["O", 0.4565, 0.3803, 0.7581], ["La", 0.2885, 0.2661, 0.7517], ["La", 0.1101, 0.5687, 0.7019], ["Hf", 0.7358, 0.0864, 0.6677], ["O", 0.6294, 0.1168, 0.9775], ["O", 0.9134, 0.0893, 0.7917], ["O", 0.107, 0.5098, 0.5806], ["O", 0.11, 0.1946, 0.5985], ["O", 0.1644, 0.1058, 0.7666], ["O", 0.8477, 0.871, 0.4693], ["La", 0.489, 0.4937, 0.8157], ["La", 0.9868, 0.2476, 0.7563], ["O", 0.7561, 0.91, 0.6517], ["La", 0.1226, 0.046, 0.8349], ["O", 0.1339, 0.8704, 0.7947], ["O", 0.5867, 0.0954, 0.4726], ["O", 0.965, 0.5736, 0.6521], ["O", 0.9453, 0.4475, 0.4758], ["Hf", 0.022, 0.3523, 0.5748], ["O", 0.5837, 0.714, 0.5899], ["O", 0.6811, 0.2583, 0.6689], ["O", 0.0997, 0.4407, 0.8826], ["O", 0.4234, 0.8872, 0.5978], ["O", 0.5264, 0.5747, 0.8851], ["O", 0.5577, 0.0337, 0.6532], ["O", 0.9719, 0.7065, 0.5325], ["O", 0.2564, 0.0646, 0.925], ["O", 0.2763, 0.5605, 0.8253], ["Hf", 0.9167, 0.9041, 0.6193], ["O", 0.9137, 0.9371, 0.5594], ["O", 0.8098, 0.5881, 0.9293], ["O", 0.6765, 0.6351, 0.7928], ["O", 0.1768, 0.9907, 0.5598], ["O", 0.9391, 0.3248, 0.6315], ["O", 0.0548, 0.6508, 0.8358], ["O", 0.9373, 0.4176, 0.8104], ["Hf", 0.6415, 0.6561, 0.9209], ["O", 0.9322, 0.8407, 0.9599], ["La", 0.8946, 0.3361, 0.8895], ["Hf", 0.0, 0.7555, 0.7868], ["Hf", 0.6328, 0.1733, 0.9156], ["La", 0.5021, 0.2648, 0.6299], ["O", 0.715, 0.5571, 0.7152], ["O", 0.5374, 0.7514, 0.6745], ["Hf", 0.4955, 0.421, 0.9217], ["La", 0.284, 0.0242, 0.6186], ["O", 0.1881, 0.2988, 0.8217], ["O", 0.2637, 0.1495, 0.4924], ["O", 0.7354, 0.6152, 0.4884], ["O", 0.6549, 0.3391, 0.9008], ["O", 0.4791, 0.2585, 0.9493], ["O", 0.5525, 0.7791, 0.9507], ["O", 0.4069, 0.8822, 0.4699], ["Hf", 0.1239, 0.1416, 0.5307], ["Hf", 0.0777, 0.8552, 0.5363], ["O", 0.321, 0.4606, 0.9456], ["La", 0.787, 0.4502, 0.6571], ["O", 0.2197, 0.7661, 0.5141], ["O", 0.056, 0.9885, 0.6504], ["O", 0.3985, 0.1778, 0.6916]]}, "definitions": "The barrier for holes is the channel's valence edge less the insulator's, and that for electrons is the insulator's conduction edge less the channel's. By our own rule, the glass's valence edge passes over one filled level for every 20 anions, which in oxides usually puts it 0.2 to 0.7 eV under the highest, and with nitrogen can put it further. Its conduction edge passes over up to as many empty levels that are spread over fewer than ten atoms.", "run_times": ["r²SCAN and HSE06 on the channel's crystal in our DFT code (8 atoms): 85 s on 16 vCPUs (Intel Xeon).", "melt, quench and vibrations of the glass with PET-MAD, 6 runs (99 atoms): 818 to 2,254 s each on 4 vCPUs (AMD EPYC, Intel Xeon).", "r²SCAN relaxation of the glass in our DFT code, 6 runs (99 atoms): 129 to 934 s each on 16 vCPUs (AMD EPYC, Intel Xeon).", "levels of the glass in our DFT code, once with HSE06 and twice with dielectric-dependent PBE0, 6 runs (99 atoms): 466 to 1,230 s each on 16 vCPUs (AMD EPYC, Intel Xeon).", "melt and quench of the insulator on the channel with PET-MAD, 10 runs (221 atoms): 504 to 1,746 s each on 16 vCPUs (AMD EPYC, Intel Xeon).", "r²SCAN relaxation of the stack in our DFT code, 10 runs (221 atoms): 222 to 866 s each on 16 vCPUs (AMD EPYC, Intel Xeon)."]}